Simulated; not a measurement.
{"material": "amorphous HfAl₂O₅", "defect": "interstitial H", "method": "These results are calculated by density functional theory, in the hybrid HSE06 unless a key names another functional. The film is modelled by 6 periodic cells, with no surface, which were chosen from 8 for a low energy and a wide gap. First the learned potential PET-MAD-S 1.6 quenched them from the melt at about 70 K/ps, with springs to keep hot anions from pairing. r²SCAN then aged each by keeping whichever of over 100 local disturbances lowered it, and r²SCAN+rVV10 relaxed it to zero stress. Plain r²SCAN then relaxed its atoms once more. Each site is a random hollow of a cell. The film only relaxes about the defect, and isn't melted or annealed with it, so an impurity that was there during growth may be bonded otherwise. The search can move the defect by a bond or more, and to another place at each charge. Our plane-wave PAW DFT code relaxed each charge at fixed volume and spin, first in r²SCAN (500 eV) from distorted starts and from the neighbouring charges' structures, and then in HSE06 (450 eV) from the best of those, at the k-point (¼, ¼, ¼), with Γ too for the band edges. Spin–orbit coupling and zero-point motion are left out. Charged cells have Kumagai and Oba's correction, and vertical levels that of Gake et al., both in our own code, with the film's dielectric constants from perturbation theory in r²SCAN, at Γ in one to three of its cells.", "known_error": "In our tests, mostly on vacancies, H and main-group guests in oxides and nitrides, a site's thermodynamic level in HSE06 moved by 0.05 eV in VASP at the same structures (root mean square), by 0.2 in a cell four times as large, and by 0.2 with 60% more starts, which moved a mean of six sites by 0.1. Most hardly moved, and a few by 1 eV or more. Those starts moved HSE06's vertical levels by 0.4 eV, and formation energies in both HSE06 and r²SCAN by 0.2, apart from two sites in Si₃N₄. Where we compared them, HSE06's gaps of such cells lay from about 1.5 eV under measured ones (SiO₂ and AlN) to about 1 over (Nb₂O₅), so whether a level near an edge is in a real film's gap isn't settled.", "check_against_measurements": "In HSE06, eleven vertical levels in amorphous oxides were 0.9 eV from measured absorption, photoemission and detrapping energies (root mean square), which misses our bar of 0.6, though an absorption also has the attraction that these leave out. The error in a change was 1.2 eV, against 2.1 for predicting none. HSE06's thermodynamic levels in two silicate glasses failed against redox potentials in melts: under 80% of pairs were in order, and changes were worse than predicting none. A melt compensates each charge and these cells don't, and the errors follow the defect's charge, by about 1 eV for each unit.", "definitions": "A level is the Fermi level at which two relaxed charges are equal in energy, whatever barrier lies between them. A vertical level keeps the atoms of its first charge, and has no attraction between electron and hole. Each method's edges are its own highest filled and lowest empty levels of the same cell with nothing added. They can be tail states, and they and the film's own traps can lie on the miscoordinated atoms that a fast quench leaves. U is the level at which a charge gains an electron less that at which it loses one. It is given only at sites where every carrier is on or beside the defect, so its mean needn't be the difference of the mean levels. A carrier counts as spread if under about half of it lies in a sphere of 15 atoms' volume. So small a cell can't hold a shallow, hydrogen-like state. A state with no unpaired electron is spin-restricted. Each method has its own state of each charge, which is the lowest that it found, except that one with a spread carrier has to be 0.7 eV lower to count, and one with a carrier trapped elsewhere 0.5 eV. Charges that weren't tried can be lower, as the film itself can trap further carriers. A bond is any contact within 0.45 Å of the covalent radii's sum that no third atom bridges at over 80°. Formation energies have the Fermi level at the method's own valence edge, and exchange atoms with H₂ molecules. They leave out what the glass itself gained, where undoing the defect shows a gain. An atom's spin or share is that in its Voronoi cell.", "charges_tried": ["+1", "0", "−1"], "site": "7 of 12", "place_angstrom": [3.45, 1.77, 5.34], "the_host_cells_atoms_by_number_of_bonds_in_r2scan": {"Al": {"4": 7, "5": 19, "6": 2}, "Hf": {"5": 1, "6": 4, "7": 8, "8": 1}, "O": {"2": 2, "3": 48, "4": 20}}, "structure_before_relaxing_made_from_the_r2scan_host": {"lattice_angstrom": [[10.701, 0.429, -0.087], [0.432, 10.55, 0.058], [-0.091, 0.06, 11.03]], "positions_angstrom": {"Al1": [8.18, 1.33, 3.96], "Al2": [1.84, 8.14, 5.42], "Al3": [6.03, 7.65, 1.26], "Al4": [7.5, 6.1, 3.25], "Al5": [4.05, 1.26, 1.24], "Al6": [1.04, 1.0, 4.58], "Al7": [5.02, 3.07, 10.17], "Al8": [5.67, 1.06, 7.17], "Al9": [3.54, 5.79, 11.49], "Al10": [9.41, 4.62, 0.32], "Al11": [4.93, 4.91, 3.36], "Al12": [7.87, 7.43, 9.69], "Al13": [9.04, 1.75, 6.68], "Al14": [6.92, 3.25, 7.72], "Al15": [5.75, 8.58, 8.24], "Al16": [3.57, 0.97, 8.9], "Al17": [7.53, 7.32, 6.59], "Al18": [1.52, 2.68, 6.97], "Al19": [4.56, 9.72, 5.93], "Al20": [3.55, 9.8, 3.42], "Al21": [8.38, 9.15, 2.15], "Al22": [6.75, 5.09, 10.49], "Al23": [5.56, 7.41, 4.66], "Al24": [1.27, 4.99, 5.55], "Al25": [7.17, 3.0, 2.05], "Al26": [10.53, 2.21, 2.16], "Al27": [9.54, 9.46, 4.95], "Al28": [5.02, 1.67, 4.08], "Hf29": [1.59, 10.29, 7.63], "Hf30": [3.28, 8.94, -0.15], "Hf31": [6.68, 10.73, 10.71], "Hf32": [8.6, 4.65, 5.59], "Hf33": [10.26, 10.85, 10.45], "Hf34": [10.01, 4.77, 8.39], "Hf35": [0.98, 8.99, 2.26], "Hf36": [10.34, 6.63, 2.71], "Hf37": [1.98, 3.88, 2.41], "Hf38": [4.54, 4.37, 6.23], "Hf39": [2.85, 7.07, 8.22], "Hf40": [10.35, 7.93, 7.48], "Hf41": [1.39, 2.87, 10.62], "Hf42": [0.49, 6.99, 10.68], "O43": [7.77, 4.12, 0.75], "O44": [2.21, -0.12, 9.38], "O45": [5.91, 6.91, 2.87], "O46": [2.28, 8.47, 3.8], "O47": [3.92, 5.57, 7.66], "O48": [8.78, 2.19, 2.43], "O49": [4.36, 7.45, 0.81], "O50": [1.09, 3.23, 8.57], "O51": [11.25, 6.41, 8.71], "O52": [6.91, 9.18, 9.52], "O53": [6.84, 9.27, 1.28], "O54": [7.34, 1.5, 7.35], "O55": [7.25, 6.62, 4.98], "O56": [9.96, 6.26, 0.68], "O57": [0.4, 1.39, 6.24], "O58": [4.9, 4.82, 10.82], "O59": [1.22, 8.4, 8.51], "O60": [2.63, 2.28, 1.32], "O61": [0.47, 9.01, 6.15], "O62": [5.11, 2.75, 7.21], "O63": [5.61, 2.14, 0.77], "O64": [2.95, 10.68, 4.95], "O65": [8.56, 2.8, 5.08], "O66": [6.7, 4.52, 6.45], "O67": [4.15, 0.7, 2.89], "O68": [4.6, 5.9, 4.83], "O69": [1.1, 2.42, 3.57], "O70": [1.18, 7.02, 1.69], "O71": [2.02, 4.62, 0.33], "O72": [8.42, 10.05, 3.61], "O73": [3.07, 8.68, 6.64], "O74": [6.48, 3.74, 9.33], "O75": [4.26, 8.16, 9.1], "O76": [5.04, 10.22, 7.71], "O77": [9.79, 9.53, 1.17], "O78": [8.03, 0.95, 10.65], "O79": [5.19, 0.65, 5.5], "O80": [3.66, 5.06, 2.17], "O81": [6.91, 6.78, 0.01], "O82": [4.58, 10.53, 11.15], "O83": [8.78, 3.42, 7.53], "O84": [1.17, 5.21, 3.82], "O85": [10.11, 3.74, 10.13], "O86": [3.32, 2.5, 9.88], "O87": [9.06, 6.25, 7.04], "O88": [5.36, 1.34, 9.22], "O89": [10.69, 4.52, 6.23], "O90": [0.11, 0.19, 3.27], "O91": [10.96, 1.52, 0.46], "O92": [6.58, 1.87, 3.36], "O93": [1.4, 6.61, 6.29], "O94": [8.47, 5.59, 9.7], "O95": [8.94, 0.54, 5.42], "O96": [8.76, 8.59, 6.32], "O97": [2.52, 6.86, 10.29], "O98": [2.85, 9.69, 1.76], "O99": [2.57, 1.3, 7.43], "O100": [10.47, 8.35, 3.78], "O101": [6.9, 7.16, 8.23], "O102": [4.43, 3.36, 4.22], "O103": [6.62, 4.52, 2.99], "O104": [9.51, 8.24, 9.44], "O105": [2.5, 3.84, 6.05], "O106": [8.4, 7.4, 2.43], "O107": [5.84, 8.25, 6.37], "O108": [10.1, 0.73, 8.36], "O109": [1.08, 8.97, 11.05], "O110": [10.76, 3.94, 1.51], "O111": [9.09, 5.32, 3.73], "O112": [4.79, 8.92, 4.29], "H113": [3.45, 1.77, 5.34]}}, "gap_in_hse06_ev": 5.98, "gap_in_r2scan_ev": 4.72, "levels": [{"charges": "+1/0", "above_valence_edge_in_hse06_ev": 5.57, "below_conduction_edge_in_hse06_ev": 0.41, "above_valence_edge_in_r2scan_ev": 5.11, "notes_on_hse06": ["Here a carrier lies mainly on the film's atoms beyond the defect's first neighbours at charge 0, in a trap that the film has anyway or that the defect made."]}, {"charges": "0/−1", "above_valence_edge_in_hse06_ev": 3.68, "below_conduction_edge_in_hse06_ev": 2.3, "above_valence_edge_in_r2scan_ev": 2.25, "notes_on_hse06": ["Here a carrier lies mainly on the film's atoms beyond the defect's first neighbours at charge 0, in a trap that the film has anyway or that the defect made."]}, {"charges": "+1/−1", "above_valence_edge_in_hse06_ev": 4.62, "below_conduction_edge_in_hse06_ev": 1.36, "above_valence_edge_in_r2scan_ev": 3.68}], "vertical_levels": [{"from_charge": "−1", "to_charge": "0", "above_valence_edge_in_hse06_ev": 0.62, "below_conduction_edge_in_hse06_ev": 5.36}], "states_in_hse06": [{"charge": "+1", "unpaired_electrons": 0, "carriers": "on or beside the defect", "lowest_of_the_charges_tried_at_fermi_levels": "below 4.62 eV", "formation_energy_in_hse06_ev": -3.96, "formation_energy_in_r2scan_ev": -2.99, "correction_included_in_hse06_ev": 0.11, "bonds_of_the_added_H": "O at 0.97 Å", "unpaired_electrons_tried_in_either_method": [0], "starts": {"HSE06": 2, "r²SCAN": 22}, "largest_force_ev_per_angstrom": 0.017, "relaxed_positions_of_atoms_that_moved_over_0.15_angstrom": {"Al1": [8.22, 1.35, 3.79], "Al6": [0.06, 1.49, 4.7], "Al10": [9.13, 4.8, 0.15], "Al13": [9.11, 1.44, 7.05], "Al22": [6.58, 5.15, 10.4], "Al25": [7.01, 3.02, 1.94], "Al26": [10.25, 2.01, 1.75], "Hf32": [8.73, 4.52, 5.54], "Hf33": [10.2, 10.53, 10.35], "Hf37": [2.11, 3.54, 2.87], "Hf41": [1.38, 2.95, 10.76], "Hf42": [0.61, 6.77, 10.77], "O43": [7.6, 4.19, 0.67], "O47": [4.16, 5.7, 7.62], "O48": [8.54, 2.06, 2.07], "O50": [1.01, 3.11, 8.66], "O56": [10.02, 6.11, 0.82], "O57": [0.3, 1.34, 6.49], "O64": [3.11, 10.63, 5.08], "O65": [9.23, 2.85, 4.51], "O66": [6.83, 4.32, 6.25], "O69": [1.54, 2.38, 4.37], "O71": [1.9, 4.78, 0.18], "O78": [8.05, 0.82, 10.51], "O83": [8.82, 3.27, 7.45], "O85": [10.08, 3.84, 10.28], "O90": [-0.03, 0.45, 3.2], "O91": [10.9, 1.36, 0.24], "O92": [6.62, 2.01, 3.47], "O95": [8.97, 0.69, 5.4], "O105": [2.57, 3.97, 6.31], "O108": [10.01, 0.46, 8.3], "O110": [11.08, 3.57, 1.77], "H113": [2.57, 1.04, 4.96]}}, {"charge": "0", "unpaired_electrons": 1, "carriers": "some trapped elsewhere in the film", "formation_energy_in_hse06_ev": 1.61, "formation_energy_in_r2scan_ev": 2.12, "bonds_of_the_added_H": "O at 0.97 Å", "atoms_with_most_spin": [{"atom": "Hf40", "spin": 0.62, "from_the_added_atom_angstrom": 5.9, "bonds": "O at 2.10, O at 2.12, O at 2.13, O at 2.30, O at 2.36, O at 2.37, O at 2.40 Å"}], "other_minima": [{"uncorrected_energy_over_this_in_hse06_ev": 0.63, "unpaired_electrons": 1, "carriers": "on or beside the defect"}], "unpaired_electrons_tried_in_either_method": [1], "starts": {"HSE06": 2, "r²SCAN": 23}, "largest_force_ev_per_angstrom": 0.04, "relaxed_positions_of_atoms_that_moved_over_0.15_angstrom": {"Al1": [8.22, 1.35, 3.79], "Al6": [0.08, 1.52, 4.67], "Al10": [9.14, 4.79, 0.16], "Al13": [9.1, 1.45, 7.04], "Al22": [6.59, 5.17, 10.4], "Al25": [7.01, 3.02, 1.94], "Al26": [10.23, 1.98, 1.72], "Hf32": [8.69, 4.51, 5.53], "Hf33": [10.2, 10.46, 10.32], "Hf37": [2.06, 3.57, 2.8], "Hf42": [0.59, 6.79, 10.78], "O43": [7.6, 4.19, 0.67], "O47": [4.14, 5.7, 7.63], "O48": [8.53, 2.04, 2.06], "O50": [1.0, 3.12, 8.64], "O56": [10.02, 6.09, 0.84], "O57": [0.3, 1.35, 6.45], "O64": [3.12, 10.65, 5.05], "O65": [9.23, 2.84, 4.49], "O66": [6.79, 4.27, 6.22], "O69": [1.55, 2.4, 4.31], "O71": [1.9, 4.74, 0.22], "O78": [8.06, 0.79, 10.52], "O83": [8.81, 3.27, 7.43], "O85": [10.07, 3.84, 10.26], "O87": [8.98, 6.05, 6.92], "O90": [-0.03, 0.45, 3.2], "O91": [10.89, 1.33, 0.21], "O92": [6.62, 2.02, 3.48], "O104": [9.56, 8.28, 9.71], "O105": [2.56, 3.95, 6.29], "O108": [10.01, 0.53, 8.31], "O109": [1.12, 8.83, 11.11], "O110": [11.04, 3.55, 1.74], "H113": [2.58, 1.06, 4.94]}}, {"charge": "−1", "unpaired_electrons": 0, "lowest_of_the_charges_tried_at_fermi_levels": "above 4.62 eV", "formation_energy_in_hse06_ev": 5.29, "formation_energy_in_r2scan_ev": 4.37, "correction_included_in_hse06_ev": 0.11, "bonds_of_the_added_H": "Al at 1.65, Al at 1.65 Å", "other_minima": [{"uncorrected_energy_over_this_in_hse06_ev": 2.28, "unpaired_electrons": 0, "carriers": "some trapped elsewhere in the film"}], "unpaired_electrons_tried_in_either_method": [0], "starts": {"HSE06": 3, "r²SCAN": 14}, "largest_force_ev_per_angstrom": 0.032, "relaxed_positions_of_atoms_that_moved_over_0.15_angstrom": {"Al6": [1.13, 1.13, 4.66], "Al18": [1.57, 2.66, 6.83], "O47": [4.18, 5.76, 7.72], "O57": [0.22, 1.3, 6.35], "O64": [2.88, 10.49, 5.0], "O69": [1.07, 2.37, 3.39], "O95": [8.78, 0.52, 5.42], "O105": [2.55, 4.16, 6.35], "O108": [10.13, 0.65, 8.57], "H113": [2.1, 2.28, 5.32]}}]}